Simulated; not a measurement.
{"material": "amorphous SiO₂/largely crystalline HfO₂ with an oxide layer of 50% Ac and 50% Ce, at 3.6×10¹⁴ cations/cm²", "family": "thinner and thicker dipole layers between amorphous silica and largely crystalline hafnia", "design": {"dopant": "Ce", "codopant": "Ac", "share": 50, "cations": 4}, "added_cations_1e14_per_cm2": {"Ac": 1.81, "Ce": 1.81}, "method": "Learned potentials made this structure. NEP89 quenched the two films, and PET-MAD relaxed them, and then, with every mass set to 25 u, melted the middle of the stack at 5000 K, held it at 3200 K for 4.5 ps, cooled it to 1400 K in 9 ps and then to 100 K, and relaxed it. r²SCAN at 500 eV (PAW, Γ point, dipole correction) then relaxed it for up to 12 steps, towards 0.12 eV/Å. Atoms tagged 0 stayed where the potentials put them, and those tagged 2 moved as one body. The undoped stacks' and crystalline oxides' values were calculated beforehand in the DFT code, with the same PAW files. A threshold shift is the vacuum step of a blank, which is the same stack with a layer of HfO₂, less this stack's. The blank's layer has as many cations as this one. What HSE06 adds to the blank is taken from a blank with eight. No cell was tested for whether bonds still join the silica to the hafnia.", "check_against_measurements": "At this dose the method failed its check. With La, Al and Y, mean shifts from the blank were 0.165 V off, where predicting no shift gives 0.166, though the three came out in the measured order. From the stack with no layer, which wasn't the check's zero, they were 0.05 V off. The measured values were interpolated or scaled from other doses, and the other elements and quantities are unchecked at this one. No measured shift was compared for Ac. No measured shift was compared for Ce.", "limits": "There is no silicon channel, gate metal or fixed charge, and the layer was put at the interface by hand. The potentials have no explicit long-range electrostatics. PET-MAD's energies favour large dipoles more than r²SCAN's do, so it probably exaggerates differences between layers. The slab's free faces can set its gap. The melt's height is fixed by an assumed volume for each oxide, which the added thickness mostly repeats.", "note": "This is one small glass. Its step scatters from glass to glass by 0.6 to 1.2 V, depending on the layer, so only the mean of many is a prediction. A state's shares are as the DFT code divides it among the atoms, and another division would give other shares.", "zero_of_the_shifts": "The blank only adds HfO₂ to HfO₂, which should shift nothing, yet its vacuum step lies 0.21 ± 0.05 V from that of the stack with no layer, for an unknown cause. So the zero of these shifts is unsure by about that much, and those from the blank were mostly more negative than the measured ones.", "threshold_shift_of_all_cells_V": {"mean": -0.385, "standard_error": 0.079, "cells": 124, "mean_from_the_stack_with_no_layer": -0.179}, "r2SCAN": {"vacuum_step_hafnia_less_silica_eV": -1.028, "slab_gap_eV": 1.244, "highest_filled_state_shares": {"Si": 0.0, "O": 0.95, "Hf": 0.04, "Ce": 0.0, "Ac": 0.0}, "lowest_empty_state_shares": {"Si": 0.0, "O": 0.04, "Hf": 0.0, "Ce": 0.96, "Ac": 0.0}, "threshold_shift_V": -0.574, "largest_force_left_eV_per_angstrom": 0.108, "dopants": {"Ac": {"effective_coordination_number": 5.44, "oxygen_bond_angstrom": 2.562, "share_of_its_oxygens_on_Si": 0.58, "share_of_its_oxygens_on_Hf": 0.67}, "Ce": {"effective_coordination_number": 4.65, "oxygen_bond_angstrom": 2.197, "share_of_its_oxygens_on_Si": 0.27, "share_of_its_oxygens_on_Hf": 0.82}}, "Si_O_Si_bridges": 42, "oxygens_on_one_Si": 12, "O_O_bonds": 0}, "structure_from_the_learned_potentials": {"cell_angstrom": [10.5, 10.5, 28.0], "elements": "Si Si O O Si O O Si O Si Si Si O O O O Si Si O O O O Si O O O O O Si O Si O O O O O Si O Si O Si O O O O O O O O O Si O Si Si Si Si O Si O O O O O Si Si O O O O O O Si O O O O O O Hf O O O O O Hf O O Hf O Hf O O Hf O O O Hf Hf O Hf Hf O O Hf O O O O Hf Hf O Hf Hf Hf O O O O Hf O O O O O O O Hf O Hf Hf O O Hf O O O O Hf Hf Hf O Hf O O O O O Ce O Ce O O O Ac Ac", "tags": "10011110111001011101001010100101101010011100011111101000111000010011101011221221211222222111112112122221121222212121111222111111212221212121112211111111111", "positions_angstrom": [[6.948, 4.518, 13.991], [10.06, 7.42, 6.17], [2.42, 7.739, 7.308], [3.752, 8.048, 9.604], [8.222, 8.87, 10.676], [0.855, 3.31, 9.516], [6.22, 5.307, 10.265], [6.4, 3.985, 6.716], [5.267, 0.931, 10.639], [3.412, 3.547, 12.954], [0.845, 8.589, 14.31], [7.18, 6.887, 5.863], [9.618, 8.591, 7.221], [3.838, 2.316, 13.93], [2.889, 2.609, 8.232], [0.877, 9.231, 9.522], [1.168, 2.45, 10.902], [7.371, 4.338, 9.554], [6.654, 5.325, 5.773], [0.062, 6.912, 10.47], [2.307, 5.9, 5.512], [6.117, 7.909, 5.133], [5.374, 5.391, 11.651], [0.992, 3.598, 6.706], [4.644, 3.996, 11.98], [8.722, 7.001, 5.304], [8.055, 7.297, 10.948], [6.251, 1.048, 8.28], [8.091, 9.01, 7.586], [6.318, 5.637, 12.959], [3.432, 8.661, 8.158], [1.862, 1.004, 10.439], [4.863, 0.769, 15.98], [0.709, 1.144, 8.153], [4.691, 3.293, 9.514], [4.889, 4.062, 7.286], [9.227, 6.125, 10.986], [2.571, 5.163, 7.987], [4.986, 8.916, 5.758], [2.07, 8.294, 11.588], [1.556, 0.129, 9.096], [7.175, 9.761, 11.541], [0.806, 8.001, 5.266], [0.138, 6.085, 6.93], [6.625, 2.439, 6.135], [7.312, 3.067, 13.39], [7.124, 2.797, 10.067], [5.51, 6.334, 18.227], [10.303, 2.187, 11.661], [8.791, 4.954, 9.974], [3.635, 8.054, 11.2], [2.778, 10.134, 8.151], [0.577, 8.388, 10.889], [1.266, 2.675, 8.041], [3.678, 4.028, 8.352], [6.469, 0.862, 6.655], [4.272, 6.631, 11.718], [5.653, 10.392, 11.808], [9.413, 5.489, 12.435], [7.447, 4.266, 7.915], [7.717, 10.283, 6.599], [4.834, 8.659, 7.364], [3.55, 8.438, 5.071], [5.757, 2.024, 9.554], [1.484, 5.181, 6.761], [7.299, 7.582, 7.349], [0.618, 4.998, 15.008], [8.023, 9.352, 9.159], [9.694, 9.299, 11.313], [5.354, 0.035, 5.73], [4.546, 9.214, 11.861], [2.321, 7.546, 5.693], [2.18, 9.45, 17.164], [7.734, 4.663, 19.233], [3.551, 4.377, 22.878], [5.997, 7.871, 22.925], [7.878, 0.974, 14.981], [6.316, 6.12, 21.113], [7.433, 0.872, 21.393], [2.575, 7.758, 19.177], [3.596, 6.116, 20.917], [0.093, 7.726, 13.16], [2.837, 6.327, 16.937], [8.85, 9.619, 20.916], [7.434, 4.371, 21.399], [8.804, 7.872, 22.874], [3.55, 0.872, 22.868], [2.185, 7.869, 21.395], [5.992, 0.867, 22.918], [0.594, 3.97, 16.655], [4.575, 1.03, 18.759], [5.894, 0.61, 13.196], [3.339, 9.739, 18.801], [5.088, 9.126, 17.992], [8.798, 0.874, 22.87], [2.449, 8.33, 14.496], [1.24, 7.625, 17.401], [10.098, 6.119, 22.502], [7.982, 6.358, 17.155], [2.185, 4.371, 21.4], [4.85, 9.617, 22.497], [6.315, 2.622, 21.111], [1.07, 9.62, 21.115], [9.797, 6.146, 14.254], [0.122, 2.209, 15.427], [5.996, 4.366, 22.929], [9.245, 3.501, 17.217], [8.844, 2.625, 20.917], [4.847, 6.118, 22.505], [2.182, 0.871, 21.398], [3.595, 2.627, 20.919], [9.072, 6.268, 18.824], [7.436, 7.869, 21.399], [3.244, 2.604, 18.796], [1.066, 6.119, 21.108], [2.187, 0.859, 19.301], [9.944, 0.362, 17.647], [7.701, 7.881, 19.241], [9.034, 1.638, 16.489], [8.802, 4.377, 22.875], [3.598, 9.617, 20.913], [1.065, 2.62, 21.108], [7.473, 0.644, 19.212], [0.276, 5.718, 17.796], [2.341, 4.388, 19.302], [0.147, 7.784, 15.621], [5.924, 1.913, 14.722], [6.896, 2.208, 16.859], [10.097, 9.619, 22.504], [3.681, 5.847, 18.75], [0.747, 7.867, 22.925], [0.741, 0.871, 22.927], [4.847, 2.62, 22.504], [2.193, 2.753, 17.057], [0.745, 4.367, 22.925], [4.673, 3.96, 18.258], [3.554, 7.87, 22.867], [6.099, 0.467, 17.654], [10.096, 2.62, 22.502], [6.501, 7.784, 17.276], [0.505, 10.159, 14.194], [8.855, 9.675, 18.789], [6.321, 9.618, 21.105], [8.844, 6.122, 20.917], [8.105, 5.269, 14.814], [2.2, 3.16, 11.943], [10.226, 8.076, 18.657], [3.835, 6.595, 14.812], [7.57, 9.543, 17.14], [6.743, 4.376, 17.424], [5.81, 4.076, 15.129], [5.572, 7.404, 15.537], [3.112, 4.873, 13.855], [8.957, 0.942, 12.915], [2.313, 0.863, 15.435]]}, "structure_after_r2SCAN": {"cell_angstrom": [10.5, 10.5, 28.0], "elements": "Si Si O O Si O O Si O Si Si Si O O O O Si Si O O O O Si O O O O O Si O Si O O O O O Si O Si O Si O O O O O O O O O Si O Si Si Si Si O Si O O O O O Si Si O O O O O O Si O O O O O O Hf O O O O O Hf O O Hf O Hf O O Hf O O O Hf Hf O Hf Hf O O Hf O O O O Hf Hf O Hf Hf Hf O O O O Hf O O O O O O O Hf O Hf Hf O O Hf O O O O Hf Hf Hf O Hf O O O O O Ce O Ce O O O Ac Ac", "tags": "10011110111001011101001010100101101010011100011111101000111000010011101011221221211222222111112112122221121222212121111222111111212221212121112211111111111", "positions_angstrom": [[6.811, 4.737, 14.164], [10.06, 7.42, 6.17], [2.42, 7.739, 7.308], [3.753, 8.087, 9.61], [8.223, 8.971, 10.704], [0.805, 3.316, 9.491], [6.227, 5.329, 10.296], [6.4, 3.985, 6.716], [5.226, 0.954, 10.591], [3.313, 3.698, 12.909], [0.646, 8.742, 14.341], [7.18, 6.887, 5.863], [9.618, 8.591, 7.221], [3.654, 2.519, 13.982], [2.889, 2.609, 8.232], [0.905, 9.263, 9.611], [1.14, 2.482, 10.886], [7.365, 4.374, 9.556], [6.654, 5.325, 5.773], [0.054, 6.985, 10.51], [2.307, 5.9, 5.512], [6.117, 7.909, 5.133], [5.379, 5.464, 11.683], [0.992, 3.598, 6.706], [4.643, 4.075, 12.052], [8.722, 7.001, 5.304], [8.048, 7.389, 10.977], [6.251, 1.048, 8.28], [8.091, 9.01, 7.586], [6.312, 5.753, 12.98], [3.432, 8.661, 8.158], [1.881, 1.063, 10.429], [4.544, 0.799, 15.881], [0.709, 1.144, 8.153], [4.686, 3.335, 9.526], [4.889, 4.062, 7.286], [9.206, 6.202, 10.968], [2.571, 5.163, 7.987], [4.986, 8.916, 5.758], [2.098, 8.338, 11.645], [1.564, 0.142, 9.116], [7.165, 9.875, 11.561], [0.806, 8.001, 5.266], [0.138, 6.085, 6.93], [6.625, 2.439, 6.135], [7.185, 3.244, 13.662], [7.117, 2.826, 10.061], [4.852, 6.457, 18.401], [10.33, 2.2, 11.73], [8.778, 5.036, 9.942], [3.644, 8.1, 11.208], [2.778, 10.134, 8.151], [0.565, 8.45, 11.01], [1.266, 2.675, 8.041], [3.678, 4.028, 8.352], [6.469, 0.862, 6.655], [4.271, 6.671, 11.666], [5.627, 10.47, 11.799], [9.385, 5.524, 12.408], [7.447, 4.266, 7.915], [7.717, 10.283, 6.599], [4.834, 8.659, 7.364], [3.55, 8.438, 5.071], [5.749, 2.054, 9.54], [1.484, 5.181, 6.761], [7.299, 7.582, 7.349], [0.447, 5.118, 15.11], [8.014, 9.373, 9.157], [9.675, 9.409, 11.337], [5.354, 0.035, 5.73], [4.563, 9.259, 11.872], [2.321, 7.546, 5.693], [1.603, 9.611, 17.282], [7.128, 4.763, 19.403], [2.881, 4.515, 23.033], [5.326, 8.01, 23.081], [7.53, 1.018, 15.102], [5.646, 6.258, 21.269], [6.763, 1.01, 21.549], [1.909, 7.904, 19.315], [2.925, 6.255, 21.073], [0.081, 7.85, 13.1], [2.232, 6.467, 17.102], [8.18, 9.757, 21.072], [6.763, 4.509, 21.555], [8.134, 8.01, 23.03], [2.88, 1.011, 23.024], [1.514, 8.007, 21.551], [5.321, 1.005, 23.074], [0.056, 4.13, 16.757], [3.85, 1.19, 18.581], [5.795, 0.806, 13.135], [2.711, 9.892, 18.925], [4.48, 9.257, 18.142], [8.127, 1.012, 23.025], [2.231, 8.502, 14.628], [0.63, 7.794, 17.531], [9.428, 6.258, 22.658], [7.319, 6.401, 17.329], [1.514, 4.509, 21.555], [4.179, 9.756, 22.652], [5.645, 2.76, 21.267], [0.4, 9.758, 21.271], [9.701, 6.25, 14.19], [-0.371, 2.351, 15.564], [5.325, 4.505, 23.084], [8.694, 3.679, 17.329], [8.173, 2.763, 21.073], [4.177, 6.256, 22.66], [1.511, 1.01, 21.553], [2.924, 2.766, 21.074], [8.452, 6.387, 18.958], [6.766, 8.007, 21.554], [2.582, 2.751, 18.956], [0.395, 6.257, 21.264], [1.564, 1.002, 19.477], [9.32, 0.547, 17.909], [7.062, 7.986, 19.391], [8.54, 1.794, 16.637], [8.132, 4.515, 23.03], [2.927, 9.755, 21.068], [0.394, 2.758, 21.263], [6.762, 0.754, 19.355], [-0.343, 5.899, 17.872], [1.662, 4.537, 19.45], [-0.152, 7.911, 15.572], [5.686, 2.02, 14.74], [6.396, 2.309, 16.939], [9.427, 9.757, 22.66], [3.026, 5.988, 18.93], [0.076, 8.006, 23.08], [0.07, 1.01, 23.082], [4.176, 2.758, 22.659], [1.648, 2.941, 17.179], [0.075, 4.506, 23.081], [4.031, 4.11, 18.447], [2.884, 8.009, 23.023], [5.517, 0.57, 17.695], [9.425, 2.758, 22.657], [5.891, 7.885, 17.486], [0.286, 10.302, 14.239], [8.205, 9.826, 18.95], [5.65, 9.756, 21.261], [8.174, 6.26, 21.072], [8.012, 5.549, 14.876], [2.186, 3.296, 11.831], [9.558, 8.224, 18.716], [3.324, 6.635, 15.049], [6.976, 9.624, 17.288], [6.116, 4.456, 17.622], [5.613, 4.356, 15.26], [5.062, 7.449, 15.699], [2.915, 5.052, 13.736], [8.795, 1.17, 13.044], [2.016, 1.077, 15.504]]}, "run_times": ["melt and quench of 2 cells with the learned potential PET-MAD, 64 runs (155 atoms): 1,849 to 4,348 s each on 4 vCPUs (AMD EPYC, Intel Xeon).", "r²SCAN relaxation, 128 runs (155 atoms): 403 to 8,822 s each on 16 vCPUs (AMD EPYC, Intel Xeon).", "HSE06 single point, 4 runs (155 atoms): 722 to 1,228 s each on 16 vCPUs (AMD EPYC, Intel Xeon)."]}